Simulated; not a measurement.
{"formula": "MgZnSe2", "space_group": "R3m", "property": "point defect", "of": {"defect": "interstitial Se"}, "method": {"name": "HSE06 supercell at one k-point, with the atoms held where r²SCAN+rVV10 left them after a search in PBEsol, and corrected for its size", "program": "VASP 6.6.1, with our DFT code for the band gap and the permittivities, and pydefect 0.10.1 for the correction"}, "notes": ["Charges from +2 to −2 were calculated, in a supercell of 48 atoms whose images lie 10.8 Å apart. There, at one mean-value k-point, away from Γ, VASP relaxed 18 defect structures with PBEsol, and then, with r²SCAN+rVV10, the best at each charge that the defect held. A relaxation stops, often at its first step in the second functional, once it is predicted to gain under 4 meV more in the first or 8 meV in the second, and that gain is counted. One that runs out of steps may have up to 50 meV left. The size correction (after Kumagai and Oba) uses a static permittivity of 7.7 to 8.2 by axis.", "Each charge's spin was chosen at a k-point that splits degenerate levels, and in PBEsol unless another came close there, so a higher one may be the true one. Only its likeliest places were calculated, so a lower one may have been missed. Only the nearest neighbours are listed, so longer bonds may be left out.", "The remaining notes are on the crystal's structure and ground state.", "The gap in r²SCAN+rVV10 is typically 20 to 30% too narrow, by our tests."], "caution": "Some of these results are doubtful; see the notes after them.", "values": {"host_band_gap_eV": 2.77, "stable_charges": [2, 1, 0], "transition_levels": [{"charges": "+2/+1", "above_valence_band_eV": 0.23, "below_conduction_band_eV": 2.54}, {"charges": "+1/0", "above_valence_band_eV": 0.47, "below_conduction_band_eV": 2.3}]}, "structure": {"cell": {"a": 4.084, "c": 20.106}, "sites": [["Mg", "3a", 0, 0, 0], ["Zn", "3a", 0, 0, 0.5001], ["Se", "3a", 0, 0, 0.1279], ["Se", "3a", 0, 0, 0.6216]], "relaxed_in": "r²SCAN+rVV10", "starting_structure": "a calculated one from the Alexandria database"}, "ground_state": {"method": "r²SCAN+rVV10", "program": "our DFT code", "energy_above_hull_meV_per_atom": 32, "magnetic_order": "none"}, "notes_on_the_results": {"notes": ["VASP then ran HSE06 on five of the defect's structures and on the perfect cell, with the atoms held. Those are the states that were stable in r²SCAN or might become so, and the hybrid hasn't tested any other charge. The valence-band top is the perfect cell's highest level, moved by r²SCAN's step from its k-point to the true top, and the gap of 2.8 eV is HSE06's by our DFT code.", "As the Fermi level rises through the gap, the defect's charge goes from +2 to +1, then 0. (+2/+1) lies 0.23 eV above the valence-band top and 2.54 eV below the conduction-band bottom. (+1/0) lies 0.47 eV above the valence-band top and 2.30 eV below the conduction-band bottom. No negative state was found to be stable in the gap (though the crossing (0/−1) lies only 0.25 eV inside the conduction band).", "Counting from the valence-band top, the study from r²SCAN+rVV10's energies, in the same gap, has (+2/+1) at 0.08 eV; (+1/0) at 0.53 eV.", "At a charge of 0, it has 1 Zn at 2.35 Å, 1 Se at 2.38 Å and 1 Mg at 2.69 Å, and one Se atom has moved 1.0 Å away from it. At a charge of +1, with one unpaired electron and 49% of the atoms' spin on one Se, it has 1 Se at 2.31 Å, 1 Zn at 2.40 Å and 1 Mg at 2.74 Å, and one Se atom has moved 1.0 Å away from it. At a charge of +2, it has 1 Zn at 2.42 Å and 2 Se at 2.43 Å, and one Zn atom has moved 1.4 Å away from it.", "That near the valence-band top, and at so high a charge, (+2/+1) may not lie in the gap at all, given the error of the correction for the cell's size.", "The charge +1 is stable by only 0.12 eV, which is within this method's error, so it may not be stable at all. HSE06 often makes so wide a gap too narrow, by a few tenths of an eV or, in the widest, by over 2 eV, so levels may lie further from one edge or both than is given, and one just inside the true gap may be missed.", "The remaining notes are on the crystal's structure and ground state.", "Another structure of this formula, one from Alexandria in space group Pna2_1, lies 8 meV per atom below the crystal."], "on_the_method": {"known_error": "This sort of defect wasn't checked systematically, but donors' levels deeper than 0.1 eV were 0.3 eV from measured ones on average, and anion vacancies' 0.5 eV."}}, "run_times": {"this_property": ["Our DFT code, r²SCAN single point, 2 runs (4 atoms): 5 s (108 k-points) and 8 s (500 k-points) on 4 vCPUs (AMD EPYC).", "Our DFT code, r²SCAN single point with band energies, 2 runs (4 atoms, 108 k-points): 4 s (bands at 3 k-points) and 6 s (bands at 68 k-points) on 4 vCPUs (AMD EPYC).", "Our DFT code, HSE06 single point (4 atoms, 108 k-points): 12 s on 16 vCPUs (AMD EPYC).", "Our DFT code, r²SCAN single point with band energies (4 atoms, 196 k-points, bands at 4 k-points): 4 s on 4 vCPUs (AMD EPYC).", "Our DFT code, r²SCAN DFPT Γ-point phonons, permittivity and Born charges with their ground state (4 atoms, 196 k-points, further k-points of its own for the field's response): 30 s on 4 vCPUs (AMD EPYC).", "pydefect, finite-size charge corrections, 22 runs: 2 to 3 s each on 4 vCPUs, summing to 49 s.", "Its runs, timed or not, include those on the perfect crystal, and the semilocal search for the defect's structures."]}}